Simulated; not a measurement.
{"series": "O adatoms on faces of Co", "what_changes": "the face", "about": "These values are gathered from the members' own records, and the series may have further members that aren't given here. A pair of members is compared in the methods that have both. The methods disagree on it if two put it in opposite orders, each by more than any stated margin, and it's otherwise too close to tell if one is within that margin. Signs are counted likewise. A percentage is null where the mean size is within the margin. Agreement between methods doesn't show that they're right.", "quantities": [{"quantity": "barrier for hopping, in the easiest direction, in eV", "methods_and_checks": ["Plane-wave PAW in the DFT code. Sites and paths were searched on a learned potential that was corrected to each member's first method, and were converged in every semilocal one, while any hybrid's values are single points. A barrier for hopping is the highest saddle on the lowest route that was found from the adatom's lowest site to a copy of it, less that site's energy. On flat faces, mostly of metals, r²SCAN+rVV10's barriers have a median error of 26% against 87 measurements, which misses our mark of 20%."], "members": [{"member": "Co(0001)", "RPBE": 0.359, "r²SCAN+rVV10": 0.306}, {"member": "Co(10-10)", "RPBE": 0.573, "r²SCAN+rVV10": 0.567}, {"member": "fcc Co(100)", "RPBE": 0.555, "r²SCAN+rVV10": 0.915}, {"member": "fcc Co(111)", "RPBE": 0.31, "r²SCAN+rVV10": 0.294}], "agreement": {"margin": 0.02, "r²SCAN+rVV10 against RPBE": {"on_each_member's_sign": {"agree": 4, "disagree": 0}, "on_each_pair's_order": {"agree": 4, "disagree": 0, "too_close_to_tell": 2}, "mean_difference": 0.0712, "mean_absolute_difference_as_percent_of_the_mean_size": 24.2, "mean_absolute_difference_in_changes_between_members_as_percent_of_their_mean_size": 126.8}}}, {"quantity": "adsorption energy, in eV", "methods_and_checks": ["Plane-wave PAW in the DFT code. Sites and paths were searched on a learned potential that was corrected to each member's first method, and were converged in every semilocal one, while any hybrid's values are single points. An adsorption energy is from the clean slab and the free atom, and is negative where the atom binds. Against 26 measured adsorption energies of metal atoms, nearly all on metals, r²SCAN+rVV10's median error is 26% (0.53 eV; always guessing the measured median gives 15%), and it binds too strongly in 21. That misses our mark of 10%."], "members": [{"member": "Co(0001)", "RPBE": -5.258, "r²SCAN+rVV10": -5.671}, {"member": "Co(10-10)", "RPBE": -5.325, "r²SCAN+rVV10": -5.775}, {"member": "fcc Co(100)", "RPBE": -5.414, "r²SCAN+rVV10": -6.004}, {"member": "fcc Co(111)", "RPBE": -5.222, "r²SCAN+rVV10": -5.756}], "agreement": {"margin": 0.02, "r²SCAN+rVV10 against RPBE": {"on_each_member's_sign": {"agree": 4, "disagree": 0}, "on_each_pair's_order": {"agree": 4, "disagree": 1, "too_close_to_tell": 1}, "mean_difference": -0.497, "mean_absolute_difference_as_percent_of_the_mean_size": 9.4, "mean_absolute_difference_in_changes_between_members_as_percent_of_their_mean_size": 95.6}}}]}